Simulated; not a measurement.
{"formula": "Ba3ZnSb2O9", "space_group": "P6_3/mmc", "property": "the electronic and static permittivities, Born charges and optical vibrations at Γ", "method": {"name": "the dielectric response, starting from the crystal as relaxed in r²SCAN+D3", "program": "our DFT code", "run_in": "r²SCAN+D3", "as_run": ["Our DFT code calculated the response to a field and the vibrations at Γ by perturbation theory in r²SCAN+D3, for the relaxed crystal."], "by_quantity": ["birefringence: r²SCAN+D3, of the electrons alone, at long wavelengths; in size", "refractive index: r²SCAN+D3, of the electrons alone, at long wavelengths"], "in_general": "Perturbation theory gives the electronic permittivity and, except in most magnets, the Born charges. Where it can't take the ground state's functional, another stands in. Harmonic vibrations give the ions' part. Against measurements, r²SCAN's electronic permittivity was typically 5% off (HSE06's 2%), at worst 31% high or 66% low, and the top frequency 3%. Across 120 crystals, r²SCAN's static permittivity was typically 4% off below 20, and 21% above. Our DFT code gives the electrons' response and force constants. A repeat uses VASP. Our own scripts take slopes where runs give only forces or Berry phases, impose symmetry and sum rules, find the modes, and apply Gonze and Lee's formulas."}, "notes": ["Our DFT code calculated the response to a field and the vibrations at Γ by perturbation theory in r²SCAN+D3, for the relaxed crystal."], "structure": {"cell": {"a": 5.841, "c": 14.441}, "sites": [["Ba", "2b", 0, 0, 0.25], ["Ba", "4f", "1/3", "2/3", 0.0882], ["Zn", "2a", 0, 0, 0], ["Sb", "4f", "1/3", "2/3", 0.6515], ["O", "6h", 0.5179, 0.0358, 0.25], ["O", "12k", 0.1689, 0.3378, 0.584]], "relaxed_in": "r²SCAN+D3", "starting_structure": "a measured one from the Crystallography Open Database"}, "values": {"electronic_permittivity": 3.96, "static_permittivity": 18.7, "refractive_index": 1.99, "birefringence": 0.031, "lowest_optical_vibration_at_Γ_in_cm⁻¹": 43, "highest_vibration_at_Γ_without_the_longitudinal_shift_in_cm⁻¹": 765, "highest_vibration_at_Γ_with_the_longitudinal_shift_in_cm⁻¹": 765}, "notes_on_the_results": {"notes": ["Electronic permittivity ε∞, with the ions held: 3.92 in the plane of a and b and 4.04 along c, with a mean of 3.96. Well below the gap and above the vibrations, the mean gives a refractive index of 1.990, and the birefringence is 0.031, with the higher index for a field along c.", "Born charges in e, as means over directions: Ba1 +2.73, Ba2 +2.81, Zn +2.81, Sb +4.16 (principal values +3.84, +3.84 and +4.80), O1 −2.13 (principal values −2.55, −2.07 and −1.77), O2 −2.18 (principal values −2.82, −1.86 and −1.86).", "Static permittivity, with the ions free and the cell held: 17.3 in the plane of a and b and 21.5 along c, with a mean of 18.7. Of the 14.8 that the ions add to the mean, 4.04 comes from the vibration at 124 cm⁻¹ (kinetic energy 53% Ba, 20% Sb and 19% O), 3.20 from that at 100 cm⁻¹ (52% Ba, 26% Sb and 19% O) and 2.33 from that at 179 cm⁻¹ (72% Zn and 22% O). The polar vibrations' mean frequency, weighted by what each adds and taken over inverse squares, is 137 cm⁻¹.", "Optical vibrations at Γ, without the longitudinal shift, run from 43 to 765 cm⁻¹, and number 87. The lowest one's kinetic energy is 59% O, 23% Sb and 18% Ba, and the highest one's 94% O. With the field that a long polar wave brings, the polar vibrations reach 737 cm⁻¹ at most, so the highest frequency is still the 765 of one that isn't polar."]}, "run_times": {"this_calculation": ["Our DFT code, r²SCAN+D3 DFPT Γ-point phonons, permittivity and Born charges with their ground state (30 atoms, 32 k-points, 32-point k-mesh for the density and further k-points of its own for the field's response): 3.9 min on 16 vCPUs (Intel Xeon)."]}}